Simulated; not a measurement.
{"formula": "CsVH2Br8", "space_group": "P-1", "property": "effective masses", "method": {"name": "r²SCAN+rVV10 without spin–orbit coupling or phonons, as the bare bands' conductivity masses, averaged over each edge's carriers at 300 K", "program": "The DFT code and BoltzTraP2 26.3.1"}, "notes": ["A carrier's mass is the harmonic mean over directions.", "The distance to the next band is the least at one k-point, among the states within 0.1 eV of the edge.", "Coordinates of k are in the reciprocal axes of the conventional cell."], "caution": "Some of these results are doubtful; see the notes after them.", "values": {"electron_mass_mₑ": 4.7, "electron_masses_by_direction_mₑ": {"at 12° from b": 3.2, "at 21° from a": 4.2, "at 2° from the normal to the ab plane": 12}, "electron_density_of_states_mass_mₑ": 5.5, "effective_density_of_conduction_states_at_300_K_per_cm3": 3.2e+20, "conduction_bottom_at": "Γ", "distance_to_the_next_conduction_band_eV": 0.03, "hole_mass_mₑ": 2.3, "hole_masses_by_direction_mₑ": {"at 16° from [110]": 1.3, "at 24° from the normal to the bc plane": 2.7, "at 11° from c": 5.8}, "hole_density_of_states_mass_mₑ": 3.7, "effective_density_of_valence_states_at_300_K_per_cm3": 1.8e+20, "valence_top_at": "near k = (−0.18, 0.38, 0.52)", "distance_to_the_next_valence_band_eV": 0.02}, "structure": {"cell": {"a": 6.55, "b": 6.414, "c": 9.118, "alpha": 88.81, "beta": 118.41, "gamma": 81.31}, "sites": [["Cs", "1a", 0, 0, 0], ["V", "1b", 0, 0, 0.5], ["H", "2i", 0.5329, 0.6289, 0.7103], ["Br", "2i", 0.0042, 0.3066, 0.3453], ["Br", "2i", 0.2993, 0.1072, 0.7559], ["Br", "2i", 0.312, 0.7905, 0.4546], ["Br", "2i", 0.6672, 0.5553, 0.8896]], "relaxed_in": "r²SCAN+rVV10", "starting_structure": "a calculated one from the Alexandria database"}, "ground_state": {"method": "r²SCAN+rVV10", "program": "dft", "energy_above_hull_meV_per_atom": 38, "magnetic_order": "none"}, "notes_on_the_results": {"notes": ["With spin–orbit coupling the valence top is at Γ, so the holes' masses may differ from these.", "The gap of these bands, 0.61 eV, is well under HSE06's with spin–orbit coupling, 1.26, so their edges may be other states than the real ones, or have other shapes.", "The remaining notes are on the crystal's structure and ground state.", "The crystal's relaxation moved far from the starting structure.", "The crystal's strongest bonds, judged by their lengths, formed layers before its relaxation, and now form a three-dimensional network.", "At its size, the gap in r²SCAN+rVV10 is typically 20 to 40% too narrow, by our tests, and can be under half the real one."], "on_the_method": {"known_error": "We have no test on bands as narrow as its electrons', whose masses depend strongly on the functional, and whose real carriers often hop as small polarons."}}, "run_times": {"this_property": ["r²SCAN+rVV10 single point with band energies, 6 runs (12 atoms, 75 k-points): from 5 s (bands at 99 k-points) to 51 s (bands at 320 k-points) on 16 vCPUs, summing to 1.7 min.", "BoltzTraP2, band interpolation and Boltzmann transport (12 atoms, 7 bands, 624 irreducible k-points): 9 s on 4 vCPUs (AMD EPYC).", "Together these used 28 vCPU-minutes."]}}